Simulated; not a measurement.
{"series": "The ions of Mo(NtBu)ₙF, in the gas", "what_changes": "the number of NtBu ligands, n", "about": "These values are gathered from the members' own records, and the series may have further members that aren't given here. A pair of members is compared in the methods that have both. The methods disagree on it if two put it in opposite orders, each by more than any stated margin, and it's otherwise too close to tell if one is within that margin. Signs are counted likewise. A percentage is null where the mean size is within the margin. Agreement between methods doesn't show that they're right.", "quantities": [{"quantity": "the vertical ionisation energy, in eV", "methods_and_checks": ["Single points in PySCF, in a triple-zeta basis with diffuse functions (quadruple zeta for CCSD(T)), on ωB97X-D3(BJ) structures, with a shared spin–orbit shift and, unless the value is vertical, zero-point energy. A member may never have been made. The check that follows covers only the members that are marked as within it. On 24 measured vertical ionisation energies of transition metals' compounds (d⁰ and d¹⁰ halides and oxides, metallocenes and two carbonyls), ωB97M-V is off by a mean of 0.22 eV (2.3%), which passes the limit of 5% that was set beforehand, as do its trends."], "members": [{"member": "MoF", "ωB97M-V": 7.91, "PBE0-D3(BJ)": 8.11, "r²SCAN-D4": 8.31, "B2GP-PLYP-D3(BJ)": 7.95, "CCSD(T)": 8.05}, {"member": "Mo(NtBu)F", "note": "In the reference determinant of CCSD(T), Mo(NtBu)F⁺ at the neutral's structure is a mixture of spins (⟨S²⟩ is 2.17, against 2.00 for a pure triplet), which makes CCSD(T) and B2GP-PLYP-D3(BJ) less sure.", "ωB97M-V": 7.75, "PBE0-D3(BJ)": 7.85, "r²SCAN-D4": 7.96, "B2GP-PLYP-D3(BJ)": 8.0, "CCSD(T)": 7.94}], "agreement": {"margin": 0.05, "all methods": {"on_each_member's_sign": {"agree": 2, "disagree": 0}, "on_each_pair's_order": {"agree": 0, "disagree": 0, "too_close_to_tell": 1}}, "PBE0-D3(BJ) against ωB97M-V": {"on_each_member's_sign": {"agree": 2, "disagree": 0}, "on_each_pair's_order": {"agree": 1, "disagree": 0}, "mean_difference": 0.15, "mean_absolute_difference_as_percent_of_the_mean_size": 1.9, "mean_absolute_difference_in_changes_between_members_as_percent_of_their_mean_size": 62.5}, "r²SCAN-D4 against ωB97M-V": {"on_each_member's_sign": {"agree": 2, "disagree": 0}, "on_each_pair's_order": {"agree": 1, "disagree": 0}, "mean_difference": 0.305, "mean_absolute_difference_as_percent_of_the_mean_size": 3.9, "mean_absolute_difference_in_changes_between_members_as_percent_of_their_mean_size": 118.8}, "B2GP-PLYP-D3(BJ) against ωB97M-V": {"on_each_member's_sign": {"agree": 2, "disagree": 0}, "on_each_pair's_order": {"agree": 0, "disagree": 0, "too_close_to_tell": 1}, "mean_difference": 0.145, "mean_absolute_difference_as_percent_of_the_mean_size": 1.9, "mean_absolute_difference_in_changes_between_members_as_percent_of_their_mean_size": 131.2}, "CCSD(T) against ωB97M-V": {"on_each_member's_sign": {"agree": 2, "disagree": 0}, "on_each_pair's_order": {"agree": 1, "disagree": 0}, "mean_difference": 0.165, "mean_absolute_difference_as_percent_of_the_mean_size": 2.1, "mean_absolute_difference_in_changes_between_members_as_percent_of_their_mean_size": 31.2}}}, {"quantity": "the adiabatic ionisation energy, in eV", "methods_and_checks": ["Single points in PySCF, in a triple-zeta basis with diffuse functions (quadruple zeta for CCSD(T)), on ωB97X-D3(BJ) structures, with a shared spin–orbit shift and, unless the value is vertical, zero-point energy. A member may never have been made. Each ion has the lowest form that any start reached. Other isomers weren't searched for, and may lie lower. The check that follows covers only the members that are marked as within it. On 23 measured adiabatic ionisation energies of transition metals' compounds (small oxides, carbonyls, Cp compounds and three monofluorides), ωB97M-V is off by a mean of 0.22 eV (2.9%), which passes the limit of 5% that was set beforehand, as do its trends."], "members": [{"member": "MoF", "ωB97M-V": 7.86, "PBE0-D3(BJ)": 8.05, "r²SCAN-D4": 8.26, "B2GP-PLYP-D3(BJ)": 7.9, "CCSD(T)": 8.01}, {"member": "Mo(NtBu)F", "note": "In the reference determinant of B2GP-PLYP-D3(BJ), Mo(NtBu)F⁺ is a mixture of spins (⟨S²⟩ is 2.28, against 2.00 for a pure triplet), which makes B2GP-PLYP-D3(BJ) less sure.", "ωB97M-V": 7.46, "PBE0-D3(BJ)": 7.48, "r²SCAN-D4": 7.42, "B2GP-PLYP-D3(BJ)": 7.51, "CCSD(T)": 7.58}], "agreement": {"margin": 0.05, "all methods": {"on_each_member's_sign": {"agree": 2, "disagree": 0}, "on_each_pair's_order": {"agree": 1, "disagree": 0}}, "PBE0-D3(BJ) against ωB97M-V": {"on_each_member's_sign": {"agree": 2, "disagree": 0}, "on_each_pair's_order": {"agree": 1, "disagree": 0}, "mean_difference": 0.105, "mean_absolute_difference_as_percent_of_the_mean_size": 1.4, "mean_absolute_difference_in_changes_between_members_as_percent_of_their_mean_size": 42.5}, "r²SCAN-D4 against ωB97M-V": {"on_each_member's_sign": {"agree": 2, "disagree": 0}, "on_each_pair's_order": {"agree": 1, "disagree": 0}, "mean_difference": 0.18, "mean_absolute_difference_as_percent_of_the_mean_size": 2.9, "mean_absolute_difference_in_changes_between_members_as_percent_of_their_mean_size": 110.0}, "B2GP-PLYP-D3(BJ) against ωB97M-V": {"on_each_member's_sign": {"agree": 2, "disagree": 0}, "on_each_pair's_order": {"agree": 1, "disagree": 0}, "mean_difference": 0.045, "mean_absolute_difference_as_percent_of_the_mean_size": 0.6, "mean_absolute_difference_in_changes_between_members_as_percent_of_their_mean_size": 2.5}, "CCSD(T) against ωB97M-V": {"on_each_member's_sign": {"agree": 2, "disagree": 0}, "on_each_pair's_order": {"agree": 1, "disagree": 0}, "mean_difference": 0.135, "mean_absolute_difference_as_percent_of_the_mean_size": 1.8, "mean_absolute_difference_in_changes_between_members_as_percent_of_their_mean_size": 7.5}}}, {"quantity": "the adiabatic electron affinity, in eV", "methods_and_checks": ["Single points in PySCF, in a triple-zeta basis with diffuse functions (quadruple zeta for CCSD(T)), on ωB97X-D3(BJ) structures, with a shared spin–orbit shift and, unless the value is vertical, zero-point energy. A member may never have been made. Each ion has the lowest form that any start reached. Other isomers weren't searched for, and may lie lower. The check that follows covers only the members that are marked as within it. On 36 measured adiabatic electron affinities of transition metals' compounds (mostly oxides and carbonyls, with only two halides), ωB97M-V is off by a mean of 0.20 eV (9.8%), which passes the limit of 12% that was set beforehand, as do its trends."], "members": [{"member": "MoF", "note": "The methods disagree on the spin of MoF⁻: the septet is lower in r²SCAN-D4, by up to 0.07 eV. The relaxed MoF⁻ is taken as the quintet in every method.", "ωB97M-V": 0.88, "PBE0-D3(BJ)": 0.65, "r²SCAN-D4": 0.61, "B2GP-PLYP-D3(BJ)": 0.79, "CCSD(T)": 0.94}, {"member": "Mo(NtBu)F", "note": "In the reference determinant of B2GP-PLYP-D3(BJ), Mo(NtBu)F⁻ is a mixture of spins (⟨S²⟩ is 2.18, against 2.00 for a pure triplet), which makes B2GP-PLYP-D3(BJ) less sure.", "ωB97M-V": 1.22, "PBE0-D3(BJ)": 0.87, "r²SCAN-D4": 0.76, "B2GP-PLYP-D3(BJ)": 1.17, "CCSD(T)": 1.19}], "agreement": {"margin": 0.05, "all methods": {"on_each_member's_sign": {"agree": 2, "disagree": 0}, "on_each_pair's_order": {"agree": 1, "disagree": 0}}, "PBE0-D3(BJ) against ωB97M-V": {"on_each_member's_sign": {"agree": 2, "disagree": 0}, "on_each_pair's_order": {"agree": 1, "disagree": 0}, "mean_difference": -0.29, "mean_absolute_difference_as_percent_of_the_mean_size": 27.6, "mean_absolute_difference_in_changes_between_members_as_percent_of_their_mean_size": 35.3}, "r²SCAN-D4 against ωB97M-V": {"on_each_member's_sign": {"agree": 2, "disagree": 0}, "on_each_pair's_order": {"agree": 1, "disagree": 0}, "mean_difference": -0.365, "mean_absolute_difference_as_percent_of_the_mean_size": 34.8, "mean_absolute_difference_in_changes_between_members_as_percent_of_their_mean_size": 55.9}, "B2GP-PLYP-D3(BJ) against ωB97M-V": {"on_each_member's_sign": {"agree": 2, "disagree": 0}, "on_each_pair's_order": {"agree": 1, "disagree": 0}, "mean_difference": -0.07, "mean_absolute_difference_as_percent_of_the_mean_size": 6.7, "mean_absolute_difference_in_changes_between_members_as_percent_of_their_mean_size": 11.8}, "CCSD(T) against ωB97M-V": {"on_each_member's_sign": {"agree": 2, "disagree": 0}, "on_each_pair's_order": {"agree": 1, "disagree": 0}, "mean_difference": 0.015, "mean_absolute_difference_as_percent_of_the_mean_size": 4.3, "mean_absolute_difference_in_changes_between_members_as_percent_of_their_mean_size": 26.5}}}, {"quantity": "the peak of the total cross section for ionisation by electrons, in Å²", "methods_and_checks": ["The binary-encounter-Bethe (BEB) model, on PySCF's Hartree–Fock orbitals with its threshold moved to DFT's ionisation energy, or on G₀W₀'s levels from ωB97X-D3(BJ). Both have core potentials beyond Ne. On 1 measured peak cross section of a transition metal's compound, BEB on Hartree–Fock's levels is off by 0.30 Å² (2.0%), but that is too few to judge."], "members": [{"member": "MoF", "BEB on Hartree–Fock's levels": 6.17, "BEB on G₀W₀'s levels": 7.57}, {"member": "Mo(NtBu)F", "BEB on Hartree–Fock's levels": 17.2, "BEB on G₀W₀'s levels": 20.2}], "agreement": {"BEB on G₀W₀'s levels against BEB on Hartree–Fock's levels": {"on_each_member's_sign": {"agree": 2, "disagree": 0}, "on_each_pair's_order": {"agree": 1, "disagree": 0}, "mean_difference": 2.2, "mean_absolute_difference_as_percent_of_the_mean_size": 18.8, "mean_absolute_difference_in_changes_between_members_as_percent_of_their_mean_size": 14.5}}}, {"quantity": "the mean static electronic polarisability, in Å³", "methods_and_checks": ["ωB97M-V without its VV10 term, in PySCF, with all electrons in x2c-TZVPPall and diffuse functions. The polarisability is the electronic part alone, from the dipole in small static fields. The check that follows covers only the members that are marked as within it. On 16 measured polarisabilities (of hydrides, halides, three metallocenes and OsO4), ωB97M-V is off by a mean of 0.31 Å³ (3.6%), which passes the limit of 6% that was set beforehand, as do its trends."], "members": [{"member": "MoF", "ωB97M-V": 8.7}, {"member": "Mo(NtBu)F", "ωB97M-V": 15.9}]}]}